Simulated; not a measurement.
{"formula": "Ca2Au3Ga6", "space_group": "P-62m", "property": "relaxed structure and formation energy", "method": {"name": "r²SCAN", "program": "our DFT code", "known_error": "On alloys and other crystals with few anions or none in our tests, it missed measured formation enthalpies by 0.05 eV per atom and volumes by 1.5% on average. Its competing phases and elements may have used any of our builds. Put on one zero, their energies agreed within 0.13 meV per atom in nine of ten, but about one magnetic run in fifty ended in another state."}, "notes": ["A learned potential took the relaxation's first steps, and DFT finished it. No distortion of lower symmetry was looked for, except any that an order of spins or orbitals brings, so the crystal may be unstable against one.", "The values with spin–orbit coupling rest on a further run, with no atom moved. All the others leave it out. In our tests on six compounds, our DFT code and VASP differed by 0.01 eV per atom on average in the coupling's effect on the formation energy.", "The hull is built from a list of measured and predicted phases of these elements, in the same method. Most of those were relaxed by a learned potential and then loosely by DFT, which in a few left the potential's cell as it was.", "In our tests the cohesive energies of 22 transition metals missed by 0.4 eV per atom on average, and a compound carries its elements' errors in proportion.", "The states at the Fermi level are averaged over about 0.1 eV.", "A label such as Ga1 counts that element's sites, in the structure's order.", "The formation energy is relative to fcc Ca, fcc Au and α-Ga.", "Our list of phases has no other structure of this formula, so none was compared."], "values": {"formation_energy_eV_per_atom": -0.535, "energy_above_hull_meV_per_atom": 9, "cohesive_energy_eV_per_atom": 3.4, "band_gap_eV": 0.0, "states_at_fermi_level_per_eV_per_atom": 0.32, "unenhanced_sommerfeld_coefficient_mJ_per_K2_per_mol_of_atoms": 0.76, "density_g_per_cm3": 8.17, "volume_Å3_per_atom": 20.12, "magnetic_order": "none", "formation_energy_with_spin_orbit_eV_per_atom": -0.552, "band_gap_with_spin_orbit_eV": 0.0, "states_at_fermi_level_with_spin_orbit_per_eV_per_atom": 0.33, "dimensions_of_bonding": 3, "is_polar": false, "nearest_neighbours_Å": {"Au–Ga": 2.52, "Ca–Au": 3.23}, "neighbours": {"Ca": "6 Au at 3.23 Å and 9 Ga (3 at 3.31 and 6 at 3.45 Å)", "Au": "5 Ga (1 at 2.52, 2 at 2.55 and 2 at 2.69 Å) and 4 Ca at 3.23 Å", "Ga1": "2 Au at 2.55 Å, 6 Ga (2 at 2.57 and 4 at 2.94 Å) and 2 Ca at 3.31 Å", "Ga2": "3 Au (1 at 2.52 and 2 at 2.69 Å), 4 Ga at 2.94 Å and 4 Ca at 3.45 Å"}, "lowest_mixture_of_other_formulas": [{"formula": "Ca2Au3Ga5", "space_group": "Ibam", "share_of_atoms": 0.606, "formation_energy_eV_per_atom": -0.584, "structure_is_from": "Alexandria"}, {"formula": "CaAuGa3", "space_group": "Cmcm", "share_of_atoms": 0.303, "formation_energy_eV_per_atom": -0.56, "structure_is_by_analogy": true}, {"formula": "AuGa2", "space_group": "Fm-3m", "share_of_atoms": 0.091, "formation_energy_eV_per_atom": -0.225, "structure_is_from": "the Materials Project"}], "energy_above_that_mixture_meV_per_atom": 9}, "structure": {"cell": {"a": 7.812, "c": 4.189}, "sites": [["Ca", "2c", "1/3", "2/3", 0], ["Au", "3g", 0.3761, 0, 0.5], ["Ga", "3f", 0.1896, 0, 0], ["Ga", "3g", 0.6988, 0, 0.5]], "relaxed_in": "r²SCAN", "before_relaxation": {"source": "a calculated one from the Alexandria database", "space_group": "P-62m", "cell": {"a": 7.899, "c": 4.25}, "sites": [["Ca", "2c", "1/3", "2/3", 0], ["Au", "3g", 0.3779, 0, 0.5], ["Ga", "3f", 0.1911, 0, 0], ["Ga", "3g", 0.7006, 0, 0.5]]}}, "notes_on_the_results": {"notes": ["The relaxed crystal is itself among the listed phases, one from Alexandria.", "No moments survive from a start with parallel spins."]}, "run_times": {"relaxation_and_ground_state": ["The learned potential PET-MAD, first guess at the structure, which DFT may not use (11 atoms): 13 s on 4 vCPUs (AMD EPYC).", "Our DFT code, r²SCAN single point, 4 runs (11 atoms): from 10 s (225 k-points, light settings) to 32 s (588 k-points) on 4 vCPUs (AMD EPYC), summing to 78 s.", "Our DFT code, r²SCAN relaxation, 2 runs (11 atoms, 5 steps): 13 s (225 k-points) and 18 s (588 k-points) on 16 vCPUs (AMD EPYC).", "Our DFT code, r²SCAN single point with band energies (11 atoms, 250 k-points, bands at 120 k-points): 18 s on 16 vCPUs (AMD EPYC).", "Our DFT code, r²SCAN single point with density of states (11 atoms, 112 k-points, 896-point k-mesh for the density of states): 29 s on 4 vCPUs (AMD EPYC).", "Our DFT code, r²SCAN+SOC single point with density of states (11 atoms, 112 k-points, 896-point k-mesh for the density of states): 33 s on 16 vCPUs (AMD EPYC).", "Together these used 30 vCPU-minutes."]}}